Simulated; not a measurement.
{"formula": "HfMnRuIr", "space_group": "F-43m", "property": "magnetic ground state among collinear orders", "method": {"name": "r²SCAN", "program": "dft", "known_error": "On metals of V to Ni other than oxides and halides in our tests, it told rightly whether a magnet has a net moment or is an antiferromagnet in 82 of 96, made strong magnets' net moments 14% too large on average, and gave moments to 13 of 22 that have no magnetic order. Its competing phases and elements may have used any of our builds. Put on one zero, their energies agreed within 0.13 meV per atom in nine of ten, but about one magnetic run in fifty ended in another state."}, "notes": ["The moments are spins alone, and a site's is that within a sphere whose radius is about 0.4 of its atom's shortest bond.", "The values with spin–orbit coupling rest on a further run, with no atom moved and the spins started along c. All the others leave it out.", "The polarisation is averaged over about 0.1 eV.", "Moments that are too large can reverse the polarisation's sign, as they do in iron.", "In our tests r²SCAN made most magnetic metals' net moments too large, a few by over half. A weak moment can be several times too large, and even a large one may not be real."], "caution": "Some of these results are doubtful; see the notes after them.", "structure": {"cell": {"a": 6.291}, "sites": [["Hf", "4a", 0, 0, 0], ["Mn", "4b", 0.5, 0.5, 0.5], ["Ru", "4c", 0.25, 0.25, 0.25], ["Ir", "4d", 0.75, 0.75, 0.75]], "relaxed_in": "r²SCAN", "starting_structure": "a calculated one from the Alexandria database"}, "values": {"magnetic_order": "ferromagnetic", "kind_of_order_is_decided_in_this_method": false, "net_moment_μB_per_formula_unit": 4.27, "magnetisation_T": 0.8, "site_moments_μB": {"Hf": -0.05, "Mn": 3.9, "Ru": 0.28, "Ir": 0.24}, "spin_polarisation_at_fermi_level_percent": 82, "with_spin_orbit": {"sizes_of_spin_moments_μB": {"Mn": 3.89, "Ru": 0.28, "Ir": 0.23}, "net_spin_moment_μB_per_formula_unit": 4.25}, "without_it_on_the_same_k_points": {"sizes_of_spin_moments_μB": {"Mn": 3.9, "Ru": 0.29, "Ir": 0.24}, "net_spin_moment_μB_per_formula_unit": 4.28}, "list_of_orders": [{"order": "parallel spins", "energy_meV_per_magnetic_atom": 0}, {"order": "spins opposed in half of the Mn–Mn pairs at 4.45 Å and all at 6.29 Å", "energy_meV_per_magnetic_atom": 3.5}, {"order": "spins opposed in 1/3 of the Mn–Mn pairs at 4.45 Å and 1/3 at 6.29 Å", "energy_meV_per_magnetic_atom": 28}, {"order": "spins opposed in 2/3 of the Mn–Mn pairs at 4.45 Å and 1/3 at 6.29 Å", "energy_meV_per_magnetic_atom": 57}]}, "ground_state": {"method": "r²SCAN", "program": "dft", "energy_above_hull_meV_per_atom": 29}, "notes_on_the_results": {"notes": ["By their coarse meshes of k-points, the list's energies can be several meV off.", "The magnetic order is undecided, since the lowest states are too close to rank with confidence. One of them has opposed spins and no net moment, and the values are for another.", "This is the lowest state found from five collinear starts. The list's distances and energies, per Mn, are from rougher runs with fewer k-points, on the structure relaxed from parallel spins. With the two compared states relaxed and with the full k-points, the best other state lies 1.9 meV per Mn higher. The list leaves out further states, from +86 up."]}}